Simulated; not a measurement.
{"formula": "Sc4Co2Ga5", "space_group": "P2/m", "property": "magnetic ground state among collinear orders", "method": {"name": "r²SCAN", "program": "dft", "known_error": "On metals of V to Ni other than oxides and halides in our tests, it told rightly whether a magnet has a net moment or is an antiferromagnet in 82 of 96, made strong magnets' net moments 14% too large on average, and gave moments to 13 of 22 that have no magnetic order. Its competing phases and elements may have used any of our builds. Put on one zero, their energies agreed within 0.13 meV per atom in nine of ten, but about one magnetic run in fifty ended in another state."}, "notes": ["The moments are spins alone, and a site's is that within a sphere whose radius is about 0.4 of its atom's shortest bond.", "A label such as Sc1 counts that element's sites, in the structure's order.", "Moments that are too large can reverse the polarisation's sign, as they do in iron.", "r²SCAN puts the magnetic metals Cr, Fe and Co too low in energy beside many of their compounds, so one that has been made can seem unstable, most of all where that element is among its competing phases.", "In our tests r²SCAN made most magnetic metals' net moments too large, a few by over half. A weak moment can be several times too large, and even a large one may not be real."], "caution": "Some of these results are doubtful; see the notes after them.", "structure": {"cell": {"a": 6.8, "b": 3.207, "c": 8.71, "beta": 94.71}, "sites": [["Sc", "2m", 0.2529, 0, 0.5552], ["Sc", "2m", 0.335, 0, 0.1384], ["Co", "2n", 0.4386, 0.5, 0.3688], ["Ga", "1b", 0, 0.5, 0], ["Ga", "2n", 0.0602, 0.5, 0.3053], ["Ga", "2n", 0.3144, 0.5, 0.8408]], "relaxed_in": "r²SCAN", "starting_structure": "a calculated one from the Alexandria database"}, "values": {"magnetic_order": "ferromagnetic", "kind_of_order_is_decided_in_this_method": false, "net_moment_μB_per_formula_unit": 1.12, "magnetisation_T": 0.069, "site_moments_μB": {"Sc1": -0.15, "Sc2": -0.15, "Co": 1.21}, "spin_polarisation_at_fermi_level_percent": -17, "list_of_orders": [{"order": "parallel spins", "energy_meV_per_magnetic_atom": 0}, {"order": "spins opposed in none of the Co–Co pairs at 2.37 Å, none at 3.21 Å, half at 6.55 Å and all at 6.80 Å", "energy_meV_per_magnetic_atom": 1.0}, {"order": "spins opposed in none of the Co–Co pairs at 2.37 Å, none at 3.21 Å, all at 6.55 Å and all at 6.80 Å", "energy_meV_per_magnetic_atom": 2.0}, {"order": "spins opposed in none of the Co–Co pairs at 2.37 Å, none at 3.21 Å, half at 6.55 Å and none at 6.80 Å", "energy_meV_per_magnetic_atom": 3.7}, {"order": "spins opposed in all of the Co–Co pairs at 2.37 Å, none at 3.21 Å, none at 6.55 Å and all at 6.80 Å (0.9 μB on Co)", "energy_meV_per_magnetic_atom": 117}]}, "ground_state": {"method": "r²SCAN", "program": "dft", "energy_above_hull_meV_per_atom": 114}, "notes_on_the_results": {"notes": ["By their coarse meshes of k-points, the list's energies can be several meV off.", "The polarisation is averaged over about 0.1 eV, and is negative since it favours the minority spin.", "The magnetic order is undecided, since the lowest states are too close to rank with confidence. One of them has opposed spins and no net moment, and the values are for another.", "This is the lowest state found from 17 collinear starts. The list's distances and energies, per Co, are from rougher runs with fewer k-points, on the structure relaxed from parallel spins. With the full k-points, and relaxed only where that promised a gain, the best other state lies 2.2 meV per Co higher. The list leaves out further states, from +81 up."]}}